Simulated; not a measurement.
{"fragment": "CHCN", "formula": "C2HN", "face": "RuAl(100)", "about": "Part of a network of reactions for the thermal atomic layer deposition of RuAl on itself. The slab was cut from the crystal at rev-vdW-DF2's lattice (a = 2.993 Å), and is 8.8 Å thick, with its lowest 57% of atoms held and Al outermost. In rev-vdW-DF2 it had the lowest surface energy of 8 endings of 5 low-index faces that aren't polar, each in its smallest cell, at chemical potentials midway between those of the film's equilibria with its two neighbouring solids. In rev-vdW-DF2's tests of this slab with Cl, CO and an adatom, a finer k-mesh than the energies' moved an energy of adsorption by up to 0.02 eV (0.9%), a wider cell (where the site was the same) by 0.02 eV (0.9%), and more held layers by 0.02 eV (1.2%), where the percentages are of those energies' mean size.", "method": "Plane-wave PAW DFT. rev-vdW-DF2 made the structures and vibrations, from starts that learned potentials proposed, and r²SCAN+rVV10, optB88-vdW and RPBE are single points on those structures. optB88-vdW is close kin to rev-vdW-DF2, so their agreement shows little, and RPBE has no dispersion, so it binds large fragments too weakly. A star marks what is adsorbed. Each fragment is alone in its cell on a clean face, where a film that grows is crowded and rough. Energies are electronic, with no zero-point energy unless they say so. The slab is Al48Ru36, with its lowest 48 atoms held, in a cell of 1.07 nm² by 25 Å, with a dipole correction. Its k-mesh is 2×2 shifted for structures and 3×3 for energies, which are extrapolated from a Gaussian smearing of 0.2 eV. Each energy had a search for lower electronic states. rev-vdW-DF2's also tested for a magnet, and the other methods have spin only where it found one. Free molecules and solids were relaxed in rev-vdW-DF2 too, in cells and meshes of their own, and each method has one cutoff for them and the slab. Atoms count as bonded within 1.22 times the sum of their covalent radii plus 0.1 Å, and hollows of different stacking aren't told apart. Wavenumbers are with the slab held still, so by the reduced mass the stretch of a bond to one of its atoms is too low, by up to about half where that atom is much the lighter.", "search": "The learned potential PET-MAD relaxed 112 starts, which were made by docking it at random sites. It then tried 64 changes to the lowest. Another learned potential relaxed 144 more starts. DFT relaxed 4 of the proposed structures.", "known_errors": ["Against 9 binding energies of H, O and small molecules on Ru, Rh and Ir, derived from measurements, the mean absolute error was 0.33 eV (29% of the mean size) in rev-vdW-DF2, 0.49 (43%) in r²SCAN+rVV10, 0.33 (29%) in optB88-vdW and 0.29 (25%) in RPBE. In rev-vdW-DF2, all of them were too strong. RPBE's error is mostly that of NH₃ and two alkanes, which it binds too weakly or not at all. In rev-vdW-DF2, 7 differences between them of over 0.2 eV (0.61 on average) were 25% off, and 100% had the right sign. So rev-vdW-DF2 missed our pass mark (0.2 eV and 25%, with differences under 50% off and 85% right in sign). Trends between faces are barely tested. No measured case had a halogen, a precursor or a large ligand, or was on Mo or a compound.", "A random 75 early fragments were searched again, about three times as hard and from another seed. In rev-vdW-DF2 that found a state over 0.1 eV lower (3% of a mean formation energy) in 6 of them, by at most 0.8 eV. The larger ones among them had had about 50 to 65 starts on PET-MAD, where later ones have 112."], "formation_energy_eV": {"reaction": "2 CH4(g) + NH3(g) → CHCN* + 5 H2(g)", "rev-vdW-DF2": 2.78, "r²SCAN+rVV10": 3.34, "optB88-vdW": 2.57, "RPBE": 3.39, "range": "0.82 eV, 27% of their mean size (0.77 eV without RPBE)", "signs": "agree"}, "in_rev-vdW-DF2": {"bonded": "C to 2 Al; N to 1 Al", "bonds_to_the_slab_Å": {"C1–Al(s)": [2.16, 2.17], "N4–Al(s)": [1.97]}, "own_bonds_Å": {"C1–H2": 1.09, "C1–C3": 1.36, "C3–N4": 1.21}, "bader_charge_e": -1.67, "bader_charges_e": {"C1": -0.86, "H2": 0.05, "C3": 0.67, "N4": -1.53}, "work_function_eV": {"clean": 3.36, "with_it": 3.79}, "largest_move_of_a_slab_atom_Å": 0.26, "poses_and_their_eV_above_it_on_the_structures_mesh": [["C to 2 Al; N to 1 Al", 0.0], ["C to 2 Al; N to 2 Al", 0.03], ["C to 1 Al; N to 1 Al", 0.28]], "structure_Å": "C1 0.00 0.00 1.82; H2 0.49 0.62 2.58; C3 -0.37 -1.28 2.12; N4 -0.71 -2.43 2.01; Al(s) -1.10 0.90 0.19; Al(s) 1.21 -0.55 0.11; Al(s) -0.43 -3.11 0.18"}, "run_times": ["a search for a fragment's poses with the learned potential PET-MAD (88 atoms): 298 s on 16 vCPUs (AMD EPYC).", "relaxations with a learned potential, and not DFT (88 atoms): 20 s on one shared H100.", "rev-vdW-DF2 relaxation of a slab, 5 runs (84 to 88 atoms): 28 to 102 s each on 16 vCPUs (AMD EPYC, Intel Xeon).", "rev-vdW-DF2 single point on a slab, with a search for lower electronic states, 4 runs (84 to 88 atoms): 19 to 253 s each on 16 vCPUs (AMD EPYC).", "r²SCAN+rVV10 single point on a slab, with a search for lower electronic states, 2 runs (84 to 88 atoms): 89 to 98 s each on 16 vCPUs (AMD EPYC).", "optB88-vdW single point on a slab, with a search for lower electronic states, 2 runs (84 to 88 atoms): 37 to 42 s each on 16 vCPUs (AMD EPYC).", "RPBE single point on a slab, with a search for lower electronic states, 2 runs (84 to 88 atoms): 21 to 60 s each on 16 vCPUs (AMD EPYC, Intel Xeon).", "rev-vdW-DF2 force constants of an adsorbate by finite differences in the DFT code (88 atoms): 233 s on 16 vCPUs (AMD EPYC)."]}